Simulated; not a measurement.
{"formula": "Hf2ZrV9", "space_group": "R-3m", "property": "Bader charges", "method": {"name": "r²SCAN, with Bader's analysis of the density", "program": "our DFT code", "known_error": "In our tests on over 100 crystals, our DFT code's and VASP's mean charges of an element differed by 0.01 e in the median, and by about 0.3 e at most, in perchlorates, where our DFT code's match a calculation with all the electrons."}, "notes": ["Sites are numbered by element in the order of the structure's list, and are given only where an element's atoms differ by 0.05 e or more.", "A Bader charge is not an oxidation state: in a salt it's usually smaller, and in an alloy it also counts how the atoms share the space.", "Our own script averages the atoms' charges, and gives any maximum of the density on a bond between two like atoms of a non-metal or metalloid to those atoms.", "Electrons between the atoms, as in an electride, count as an atom's unless the density has a maximum there.", "The values leave out spin–orbit coupling.", "The remaining notes are on the crystal's structure and ground state.", "r²SCAN can give a metal moments that are too large, or that the real one lacks, and can choose the wrong order."], "caution": "The crystal's structure or ground state is in some doubt; see the notes after the results.", "values": {"mean_charges_e": {"Hf": 1.02, "Zr": 1.43, "V": -0.39}, "charges_of_unlike_sites_e": {"V1": -0.5, "V2": -0.51, "V3": -0.33}, "mean_basin_volumes_Å3": {"Hf": 16.8, "Zr": 15.9, "V": 16.1}}, "structure": {"cell": {"a": 5.336, "c": 23.601}, "sites": [["Hf", "6c", 0, 0, 0.145], ["Zr", "3a", 0, 0, 0], ["V", "3b", 0, 0, 0.5], ["V", "6c", 0, 0, 0.3331], ["V", "18h", 0.165, 0.835, 0.2516]], "relaxed_in": "r²SCAN", "starting_structure": "a calculated one from the Alexandria database"}, "ground_state": {"method": "r²SCAN", "program": "our DFT code", "energy_above_hull_meV_per_atom": 83, "magnetic_order": "ferrimagnetic", "kind_of_order_is_decided_in_this_method": false}, "notes_on_the_results": {"notes": ["The remaining notes are on the crystal's structure and ground state.", "The magnetic order is undecided, since the lowest states are too close to rank with confidence.", "In its magnetic order, a distortion strains the crystal by up to 0.8% and shifts atoms by up to 0.02 Å, which is averaged out in the structure that is given."]}, "run_times": {"this_property": ["Our DFT code, r²SCAN single point with Bader charges (12 atoms, 480 k-points, spin-polarised): 86 s on 16 vCPUs (AMD EPYC)."]}}